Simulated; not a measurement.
{"material": "amorphous Si₅₉Al₄₁ oxide", "family": "silicate, aluminate and oxynitride glasses", "design": {"Al": 41, "Mg": 0, "Sr": 0, "La": 0, "Y": 0, "Sc": 0, "Ta": 0, "Ti": 0, "nitrogen": 0}, "nominal_atomic_percent": {"Si": 21.11, "Al": 14.67, "O": 64.22}, "method": "A learned potential (a NEP fitted to r²SCAN) cooled 16 melts of about 398 atoms from 3790 K at 7 K/ps in LAMMPS. Anions were kept from pairing in the melts, and any percentage of N in the name is of the anions. The densities and neighbours are the potential's, at 300 K, over the 16 that stayed amorphous. The mean coordination counts the anions around a cation, which lie within 2.4 Å of Al and 2.1 Å of Si. The neighbours are counted in the same way. The rest are means over small cells, which the potential quenched faster. r²SCAN in the DFT code relaxed the atoms without spin, in a cell whose volume the potential had set, and HSE06 was run on the result. A gap lies between a cell's highest filled and lowest empty levels at Γ, so tail and defect states count. The formation energy is from the elements' crystals and O₂ and N₂ molecules, with no correction. The quench is many orders of magnitude faster than any real melt's, and the glass has no hydrogen or pores, so a deposited film may be denser or lighter. This composition may crystallise or unmix when it is really melted.", "check_against_measurements": {"summary": "This method's density was compared with 56 measurements on bulk silicate, aluminate and oxynitride glasses, of which 23 were new after the potential's last refit. It was 4% low on average and 11% low at worst, in the only glass with Ta, and a change between two glasses was off by 3.7% (root mean square). Only one glass had Ti, and every one with nitrogen also had Mg, Sr, Sc, Y or La. The number density is the same quantity over the known mean mass, so it has the same errors. No deposited film was compared, and nor was any gap, formation energy or coordination number.", "properties": {"density": {"bar": "met", "least_change_taken_as_resolved": "8%"}, "number density": {"bar": "met", "least_change_taken_as_resolved": "8%"}}}, "density_g_per_cm3": {"mean": 2.417, "standard_error": 0.01}, "atoms_per_nm3": {"mean": 72.195, "standard_error": 0.294}, "mean_coordination": {"mean": 4.1, "standard_error": 0.008}, "formation_energy_ev_per_atom": {"mean": -2.962, "standard_error": 0.006}, "r2scan_gap_ev": {"mean": 4.702, "standard_error": 0.044}, "hse06_gap_ev": {"mean": 5.825, "standard_error": 0.042}, "each_glass_density_g_per_cm3": [2.413, 2.448, 2.421, 2.414, 2.443, 2.418, 2.424, 2.449, 2.44, 2.454, 2.304, 2.392, 2.378, 2.38, 2.464, 2.429], "neighbours": {"Al": {"O": {"number": 4.237, "distance_angstrom": 1.807}}, "Si": {"O": {"number": 4.004, "distance_angstrom": 1.629}}}, "small_cells": {"asked": 6, "relaxed": 6, "with_hse06": 6, "whose_relaxation_ended_early": 0, "with_crystalline_order": 0}, "run_times": ["a learned potential's quench at 7 K/ps in LAMMPS, 4 melts to a run, 4 runs (397 to 402 atoms): 3,123 to 3,152 s each on 4 vCPUs (AMD EPYC).", "a learned potential's quench of 6 small cells in LAMMPS (81 atoms): 163 s on 4 vCPUs (AMD EPYC).", "r²SCAN relaxation, 6 runs (81 atoms): 20 to 29 s each on 16 vCPUs (AMD EPYC, Intel Xeon).", "r²SCAN single point, 6 runs (81 atoms): 6 to 12 s each on 16 vCPUs (AMD EPYC, Intel Xeon).", "HSE06 single point, 6 runs (81 atoms): 12 to 30 s each on 16 vCPUs (AMD EPYC, Intel Xeon)."]}